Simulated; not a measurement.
{"formula": "Ag2CdSnSeS3", "space_group": "Cm", "property": "point defect", "of": {"defect": "F on Se's site"}, "method": {"name": "HSE06 supercell at one k-point, with the atoms held where r²SCAN+rVV10 left them after a search in PBEsol, and corrected for its size", "program": "VASP 6.6.1, with our DFT code for the band gap and the permittivities, our DFT code for the step to the valence-band top, and pydefect 0.10.1 for the correction", "known_error": "Twenty donors' levels were 0.13 eV from measured ones on average, but the eight deeper than 0.1 eV were 0.3 off and the worst 1.2. Any check of this hybrid's levels against measurement, here or in the notes, used r²SCAN's step from the supercell's highest filled level to the valence-band top. None was repeated with the hybrid's own step, which is used here. That step is calculated in our DFT code, and is taken to be the same in VASP."}, "notes": ["Charges from +1 to −1 were calculated, in a supercell of 48 atoms whose images lie 10.9 Å apart. There, at one mean-value k-point, away from Γ, VASP relaxed nine defect structures with PBEsol, and then, with r²SCAN+rVV10, the best at each charge that the defect held. A relaxation stops, often at its first step in the second functional, once it is predicted to gain under 4 meV more in the first or 8 meV in the second, and that gain is counted. One that runs out of steps may have up to 50 meV left. The size correction (after Kumagai and Oba) uses a static permittivity of 9.0 to 10.1 by axis, from our DFT code's perturbation theory with r²SCAN. That functional gives this crystal a direct gap of only 0.52 eV, so the permittivity is a rough one, from a coarse k-mesh that avoids the points of high symmetry.", "Only the nearest neighbours are listed, so longer bonds may be left out.", "The remaining notes are on the crystal's structure and ground state.", "r²SCAN+rVV10 puts Cu's and Ag's filled d levels too high, so such a compound's gap is typically 0.6 to 1.1 eV too narrow, and can close."], "caution": "Some of these results are doubtful; see the notes after them.", "structure": {"cell": {"a": 8.214, "b": 8.092, "c": 7.252, "beta": 124.16}, "sites": [["Ag", "4b", 0, 0.2295, 0], ["Cd", "2a", 0.4849, 0, 0.481], ["Sn", "2a", 0.9853, 0, 0.4856], ["Se", "2a", 0.3576, 0, 0.7452], ["S", "2a", 0.8603, 0, 0.7182], ["S", "4b", 0.3681, 0.261, 0.2417]], "relaxed_in": "r²SCAN+rVV10", "starting_structure": "a calculated one from the Open Quantum Materials Database"}, "values": {"host_band_gap_eV": 1.13, "stable_charges": [1, -1], "further_charges_may_be_stable": true, "transition_levels": [{"charges": "+1/-1", "above_valence_band_eV": 1.06, "below_conduction_band_eV": 0.06}]}, "ground_state": {"method": "r²SCAN+rVV10", "program": "our DFT code", "energy_above_hull_meV_per_atom": 23, "magnetic_order": "none"}, "notes_on_the_results": {"notes": ["VASP then ran HSE06 on three of the defect's structures and on the perfect cell, with the atoms held. Those are the states that were stable in r²SCAN or might become so, and the hybrid hasn't tested any other charge. The valence-band top is the perfect cell's highest level, moved by HSE06's own step from its k-point to the true top, and the gap of 1.1 eV is HSE06's by our DFT code. These values leave out spin–orbit coupling, which hardly changes the ground state's gap. The step from the perfect cell's highest filled level to the valence-band top is 0.20 eV, by two HSE06 runs in our DFT code on r²SCAN+rVV10's structures: the perfect supercell at its one k-point, and the crystal's own cell on a k-mesh. Having only one k-point shifts that level, usually downwards through the exact exchange, and counting the step from it cancels that error.", "As the Fermi level rises through the gap, the defect's charge goes from +1 to −1. (+1/−1) lies 1.06 eV above the valence-band top and 0.06 eV below the conduction-band bottom. It takes more than one electron at once, but there the charge 0 lies 0.05 eV higher by a hydrogen-like estimate, so near that a negative U isn't shown.", "Counting from the valence-band top, the study from r²SCAN+rVV10's energies, in the same gap, has (+1/−1) at 0.90 eV.", "At a charge of +1, it has 1 Sn at 2.02 Å and 1 Cd at 2.51 Å, where Se had 1 Sn at 2.54 Å, 1 Cd at 2.65 Å and 2 Ag at 2.67 Å (of which 2 Ag are now 3.60 to 3.64 Å away), and lies 0.9 Å off the site. At a charge of −1, it has 1 Cd at 2.14 Å and 2 Ag at 2.45 Å, where Se had 1 Sn at 2.54 Å, 1 Cd at 2.65 Å and 2 Ag at 2.67 Å (of which 1 Sn is now 3.07 Å away), and lies 1.1 Å off the site.", "The level (+1/−1) lies so near the conduction-band bottom that the charge −1 may not be stable."]}, "run_times": {"this_property": ["Our DFT code, r²SCAN single point, 2 runs (8 atoms): 11 s (60 k-points) and 22 s (180 k-points) on 4 vCPUs (AMD EPYC).", "Our DFT code, r²SCAN single point with band energies (8 atoms, 128 k-points, bands at 172 k-points): 14 s on 16 vCPUs (AMD EPYC).", "Our DFT code, r²SCAN single point with band energies, 2 runs (8 atoms): 13 s (100 k-points, bands at 4 k-points) and 18 s (128 k-points, bands at 5 k-points) on 4 vCPUs (AMD EPYC).", "Our DFT code, HSE06 single point with band energies (8 atoms, 75 k-points, bands at 1 k-point): 82 s on 16 vCPUs (AMD EPYC).", "Our DFT code, r²SCAN DFPT permittivity and Born charges with their ground state (8 atoms, 45 k-points): 95 s on 16 vCPUs (AMD EPYC).", "Our DFT code, r²SCAN DFPT Γ-point phonons with their ground state (8 atoms, 45 k-points): 7.3 min on 16 vCPUs (AMD EPYC).", "pydefect, finite-size charge corrections, 13 runs: 2 to 3 s each on 4 vCPUs, summing to 29 s.", "Our DFT code, HSE06 single point of the perfect supercell for the step to the valence-band top (48 atoms, 1 k-point): 38 s on 16 vCPUs (Intel Xeon).", "Our DFT code, HSE06 single point with band edges for the step to the valence-band top (8 atoms, 125 k-points): 37 s on 16 vCPUs (Intel Xeon).", "Its runs, timed or not, include those on the perfect crystal, and the semilocal search for the defect's structures."]}}